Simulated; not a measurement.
{"formula": "KCuHfS3", "space_group": "Cmcm", "property": "effective masses", "method": {"name": "r²SCAN without spin–orbit coupling or phonons, as the bare bands' conductivity masses, averaged over each edge's carriers at 300 K", "program": "The DFT code and BoltzTraP2 26.3.1"}, "notes": ["A carrier's mass is the harmonic mean over directions.", "The distance to the next band is the least at one k-point, among the states within 0.1 eV of the edge.", "Coordinates of k are in the reciprocal axes of the conventional cell.", "The remaining notes are on the crystal's structure and ground state.", "r²SCAN puts Cu's and Ag's filled d levels too high, so such a compound's gap is typically 0.6 to 1.1 eV too narrow, and can close."], "caution": "Some of these results are doubtful; see the notes after them.", "values": {"electron_mass_mₑ": 0.74, "electron_masses_by_direction_mₑ": {"along a": 0.27, "along c": 4.2, "along b": 12}, "electron_density_of_states_mass_mₑ": 2.0, "effective_density_of_conduction_states_at_300_K_per_cm3": 6.8e+19, "conduction_bottom_at": "zone-boundary point k = (0, 1, 0)", "distance_to_the_next_conduction_band_eV": 0.0, "hole_mass_mₑ": 0.71, "hole_masses_by_direction_mₑ": {"along a": 0.32, "along c": 0.92, "along b": 24}, "hole_density_of_states_mass_mₑ": 1.4, "effective_density_of_valence_states_at_300_K_per_cm3": 4.2e+19, "valence_top_at": "Γ", "distance_to_the_next_valence_band_eV": 0.3}, "structure": {"cell": {"a": 3.724, "b": 14.103, "c": 9.748}, "sites": [["K", "4c", 0, 0.2556, 0.25], ["Cu", "4c", 0, 0.5358, 0.25], ["Hf", "4a", 0, 0, 0], ["S", "4c", 0, 0.9378, 0.25], ["S", "8f", 0, 0.3794, 0.5517]], "relaxed_in": "r²SCAN", "starting_structure": "a calculated one from the Materials Project"}, "ground_state": {"method": "r²SCAN", "program": "dft", "energy_above_hull_meV_per_atom": 0, "magnetic_order": "none"}, "notes_on_the_results": {"notes": ["The gap of these bands, 0.98 eV, is well under HSE06's with spin–orbit coupling, 1.64, so a light band's mass is probably too light."], "on_the_method": {"known_error": "These bands' gap is far from HSE06's, which our tests don't cover, and a light band's mass can then be off by a factor of two or more."}}, "run_times": {"this_property": ["r²SCAN single point with band energies, 6 runs (12 atoms, 120 k-points): from 8 s (bands at 54 k-points) to 17 s (bands at 320 k-points) on 16 vCPUs (AMD EPYC), summing to 75 s.", "BoltzTraP2, band interpolation and Boltzmann transport (12 atoms, 4 bands, 648 irreducible k-points): 27 s on 4 vCPUs (AMD EPYC).", "Together these used 22 vCPU-minutes."]}}